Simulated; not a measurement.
{"film": "amorphous Ga–Zn oxide (Ga:Zn = 5:1)", "defect": "an oxygen vacancy", "method": "Plane-wave PAW DFT in VASP 6.6.1, with the potentials In_d, Ga_d_GW, Zn, O and H, at 450 eV, in a periodic amorphous cell of about 72 metal atoms, made self-consistent at the one k-point (¼, ¼, ¼). Each run begins with a rough one in PBEsol, which in a charged cell gives a BRMIX warning, as it starts from neutral atoms. Every run is a single point at a structure that r²SCAN relaxed in our DFT code, in a cell that a learned potential had quenched. A defect's structure is a minimum from a search about one site. It needn't be the lowest there, nor its charge the stable one. The cell has one defect for about 100 O, and a uniform background cancels any charge. Its O are matched to the perfect film's by the least movement, which also names any vacant site, and a distance from the defect is from the nearest of that site and its H. r²SCAN and LAK are meta-GGAs, and HSE06 is a screened hybrid. A quadrupole coupling, as NMR sees it, is C_Q = eQV_zz/h, where V_zz is the largest principal value in size of the electric field gradient at the nucleus, with the atoms at rest and no spin. η is that tensor's asymmetry, from 0 to 1, and near 1 the sign of C_Q means little. Q is 2.85783 for ²H, −25.58 for ¹⁷O, 772 for ¹¹⁵In, 107 for ⁷¹Ga and 122 for ⁶⁷Zn, in mb (Pyykkö, Mol. Phys. 116, 1328, 2018), the last good to 8%. The cores are frozen, so their polarisation is left out. The atoms described are any H, any hydroxyl's O, the nearest metal to any H on metal and, where electrons are trapped, the nearby metal or pair of metals whose spheres gain most s electrons in r²SCAN. Beside an H, those must also match the metals that hold the electrons in our DFT code. If that leaves no O or no metal, the most changed one is added, which is that within 4 Å whose 1s level the defect moves most, up or down. In, Ga and Zn count as bonded to O within 2.65, 2.35 and 2.5 Å, and to H within 2.45, 2.2 and 2.25, and H to O within 1.3.", "film's_making": "The film is modelled by 8 cubic, periodic and stoichiometric cells of 174 atoms, with no surface and no hydrogen of their own. A learned potential cooled each from a melt, at 10 K/ps from 1,900 to 700 K, at no pressure. r²SCAN relaxed the cells to zero pressure, though a cube keeps a shear stress of about 1 GPa, and aged them: it put a vacancy (neutral, and +2) or a proton at each O, or a hydride beside each metal atom, relaxed, undid that and relaxed again, and kept any form that was over 0.04 eV lower with no O–O or metal–metal bond. A wider search can still find lower ones. A sputtered or ALD film isn't made so, and its structure may differ.", "known_errors": "Against PySCF's r²SCAN with all electrons in 11 small molecules, the gradients at In, Ga and Zn were on average 10 to 12% too small with the usual potentials, and 2 to 4% with semicore ones, which free the next s and p shells. With either they were about 4% too small at O, and 3% too large at H. In four cells of amorphous InGaZnO₄, semicore potentials raised In's by 10%, Ga's by 9% and Zn's by 4%. No value here is corrected for that. In five defects' cells with the usual potentials, a cutoff of 600 eV or four k-points moved an element's in r²SCAN by under 1% on average. No larger cell was tried, and no second code has repeated a film.", "lab_check": "Against seven measured couplings of Zn, Ga and O in crystalline oxides and hydroxides, r²SCAN's median miss was 20%, which misses our bar of 15%, LAK's 20% and HSE06's 18%. r²SCAN's were 20 to 26% too small at three Ga, 43% at the one Zn, and up to 17% too large at three O. With semicore potentials, which we tried afterwards, its median miss was 18%. We found none at In or H, or in a film.", "series": "Quadrupole couplings: oxygen vacancies in amorphous Ga–Zn oxide (Ga:Zn = 5:1)", "cell": {"name": "cell 6, site 113", "atoms_with_no_defect": "Ga60 Zn12 O102", "side_Å": 12.78, "film's_density_g/cm³": 5.2}, "charge": "0", "metals_about_the_vacant_site_in_the_perfect_film": "Ga3", "atoms_within_4_Å_of_the_defect_or_described_below,_by_their_numbers_in_this_cell,_xyz_in_Å": "the vacant site: 0.00 0.00 0.00; Ga 54: 0.21 1.41 0.08; Ga 0: -1.55 -0.21 -0.14; Ga 59: 1.35 -1.26 -1.81; O 161: 2.37 -1.10 -0.29; O 152: 2.00 1.76 -0.28; O 86: -0.19 -2.17 -1.59; O 104: -2.07 -1.67 0.89; O 96: 0.45 2.23 1.78; O 79: -0.61 2.68 -1.01; O 155: 1.37 0.42 -2.66; O 142: -2.40 -0.56 -1.78; O 127: -3.10 0.84 0.32; Ga 14: -0.74 -2.89 1.32; O 73: -0.07 -0.43 3.25; Ga 58: 3.20 0.57 0.60; O 83: 1.13 -2.69 1.68; O 98: 2.58 0.09 2.28; Ga 27: -0.05 1.39 3.33; Ga 5: 1.53 -1.41 3.02; Ga 35: 2.76 1.47 -1.97; Ga 24: -1.51 -1.73 -3.00; Zn 69: -0.41 2.53 -2.94", "about_this_form": ["The film doesn't go back once this defect is undone, so its changes include a lasting rearrangement."], "nuclei": [{"nucleus": "¹⁷O of atom 79", "is": "the most changed O within 4 Å", "neighbours_(and_how_many_O_each_metal_has)": "Ga at 1.82 Å (4 O), Ga at 1.86 Å (3 O), Zn at 1.95 Å (3 O)", "from_the_defect_Å": 2.93, "in_the_perfect_film": "Ga at 1.82 Å (4 O), Ga at 1.84 Å (4 O), Zn at 2.00 Å (3 O)", "moved_from_there_Å": 0.13, "in_the_perfect_film_in_r²SCAN": {"C_Q_MHz": 5.77, "η": 0.36}, "C_Q_MHz": {"r²SCAN": 5.75, "LAK": 5.36, "HSE06": 5.96}, "η": {"r²SCAN": 0.38, "LAK": 0.4, "HSE06": 0.38}}, {"nucleus": "⁷¹Ga of atom 0", "is": "a metal with a share of the trapped electrons", "neighbours": "O at 1.87, 1.88 and 1.93 Å; nearest metal Ga at 2.40 Å", "from_the_defect_Å": 1.57, "in_the_perfect_film": "O at 1.83, 1.83, 1.83 and 1.84 Å; nearest metal Ga at 2.76 Å", "moved_from_there_Å": 0.27, "s_electrons_gained_in_r²SCAN": 0.09, "in_the_perfect_film_in_r²SCAN": {"C_Q_MHz": 11.9, "η": 0.65}, "C_Q_MHz": {"r²SCAN": -27.0, "LAK": -28.4, "HSE06": -28.1}, "η": {"r²SCAN": 0.71, "LAK": 0.69, "HSE06": 0.7}}, {"nucleus": "⁷¹Ga of atom 54", "is": "a metal with a share of the trapped electrons", "neighbours": "O at 1.86, 1.86 and 1.91 Å; nearest metal Ga at 2.40 Å", "from_the_defect_Å": 1.43, "in_the_perfect_film": "O at 1.81, 1.82, 1.84 and 1.85 Å; nearest metal Ga at 3.00 Å", "moved_from_there_Å": 0.54, "s_electrons_gained_in_r²SCAN": 0.09, "in_the_perfect_film_in_r²SCAN": {"C_Q_MHz": -14.0, "η": 0.12}, "C_Q_MHz": {"r²SCAN": -25.3, "LAK": -26.5, "HSE06": -26.3}, "η": {"r²SCAN": 0.75, "LAK": 0.71, "HSE06": 0.73}}], "other_atoms_within_4_Å": {"columns": "the atom (and its neighbours), its distance from the defect in Å, C_Q in MHz in the perfect film in r²SCAN, the same here in r²SCAN, LAK and HSE06, and η here in r²SCAN", "rows": ["Ga 59 (4 O) 2.59 -20.8 19.9 19.9 20.5 0.49", "O 161 (Ga3) 2.63 4.66 5.64 5.41 5.73 0.40", "O 152 (Ga3) 2.68 4.01 4.17 3.97 4.25 0.23", "O 86 (Ga3) 2.70 5.05 3.84 3.67 3.93 0.63", "O 104 (Ga3) 2.81 5.78 5.98 5.57 6.20 0.58", "O 96 (Ga3) 2.89 6.07 6.12 5.75 6.31 0.26", "O 155 (Ga3) 3.03 3.37 2.82 2.62 2.97 0.82", "O 142 (Ga3) 3.04 5.82 5.86 5.51 6.06 0.63", "O 127 (Ga3) 3.23 5.91 5.53 5.21 5.71 0.57", "Ga 14 (4 O) 3.26 26.4 25.5 25.4 26.0 0.62", "O 73 (Ga2Zn) 3.28 5.77 5.30 4.90 5.50 0.70", "Ga 58 (5 O, was 6 O) 3.30 25.2 21.5 21.6 22.0 0.95", "O 83 (Ga3) 3.37 6.51 6.60 6.28 6.75 0.28", "O 98 (Ga3) 3.44 4.50 4.19 3.92 4.36 0.10", "Ga 27 (4 O) 3.61 -11.8 12.5 12.5 -13.0 0.98", "Ga 5 (5 O, was 4 O) 3.67 -15.4 -19.3 -19.5 -20.2 0.70", "Ga 35 (4 O) 3.69 -18.7 -17.3 -17.4 -18.1 0.59", "Ga 24 (5 O) 3.78 -5.3 -8.7 -8.8 -9.0 0.76", "Zn 69 (3 O) 3.90 36.9 42.0 42.9 42.5 0.42"]}, "run_times": ["r²SCAN ground state, with core levels and field gradients, in VASP, 2 runs (173 to 174 atoms): 408 to 478 s each on 16 vCPUs (AMD EPYC, Intel Xeon).", "LAK ground state, with core levels and field gradients, in VASP (173 atoms): 661 s on 16 vCPUs (Intel Xeon).", "HSE06 ground state, with core levels and field gradients, in VASP (173 atoms): 4,396 s on 16 vCPUs (Intel Xeon)."]}